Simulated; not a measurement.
{"formula": "CsGd2Ag3Te5", "space_group": "Cmcm", "property": "band gap", "method": {"name": "HSE06, without phonons or spin–orbit coupling, but for the values that name the coupling", "program": "dft", "known_error": "In our tests on 80 compounds of Cu or Ag, HSE06 missed the measured gap by 0.35 eV on average, and was usually too narrow."}, "notes": ["Whether the gap is direct is judged in the zone of the magnetic cell, which is twice as large as the crystal's primitive cell and folds its bands.", "That is with the moments along c, and is only an estimate, since a magnet's band edges may be other states in the two methods.", "The remaining notes are on the crystal's structure and ground state.", "r²SCAN+rVV10 can choose the wrong magnetic order, or give one to a crystal that really has none."], "caution": "The crystal's structure or ground state is in some doubt; see the notes after the results.", "structure": {"cell": {"a": 4.556, "b": 16.175, "c": 18.611}, "sites": [["Cs", "4c", 0, 0.0573, 0.25], ["Ag", "4c", 0, 0.3407, 0.25], ["Ag", "8f", 0, 0.4169, 0.5317], ["Gd", "8f", 0, 0.1922, 0.594], ["Te", "4c", 0, 0.7442, 0.25], ["Te", "8f", 0, 0.1749, 0.0719], ["Te", "8f", 0, 0.4372, 0.1197]], "relaxed_in": "r²SCAN+rVV10", "starting_structure": "a measured one from the Crystallography Open Database"}, "values": {"band_gap_eV": 1.61, "gap_type": "direct", "least_direct_gap_eV": 1.61, "band_gap_with_spin_orbit_eV": 1.43}, "ground_state": {"method": "r²SCAN+rVV10", "program": "dft", "energy_above_hull_meV_per_atom": 0, "band_gap_eV": 1.22, "band_gap_with_spin_orbit_eV": 1.04, "magnetic_order": "antiferromagnetic"}, "notes_on_the_results": {"notes": ["The gap with spin–orbit coupling is HSE06's, less the 0.18 eV that the coupling takes from the gap in r²SCAN+rVV10 on this structure.", "The remaining notes are on the crystal's structure and ground state.", "The ground state's band edges weren't searched for again with spin–orbit coupling, so its gap with that may be too wide."]}, "run_times": {"this_property": ["HSE06 single point with band energies (44 atoms, 4 k-points, bands at 1 k-point, spin-polarised): 81 s on 32 vCPUs (AMD EPYC).", "PBEsol+U single point (44 atoms, 4 k-points, spin-polarised): 40 s on 4 vCPUs (AMD EPYC).", "HSE06 single point (44 atoms, 4 k-points, spin-polarised): 76 s on 32 vCPUs (AMD EPYC).", "Together these used 86 vCPU-minutes."]}}